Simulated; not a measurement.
{"formula": "Rb3NaHg2H8", "space_group": "P-3m1", "property": "relaxed structure and formation energy", "method": {"name": "r²SCAN", "program": "our DFT code", "known_error": "On compounds other than oxides and halides in our tests, it missed measured formation enthalpies by 0.06 eV per atom and volumes by 1.6% on average. Its competing phases and elements may have used any of our builds. Put on one zero, their energies agreed within 0.13 meV per atom in nine of ten, but about one magnetic run in fifty ended in another state."}, "notes": ["A learned potential took the relaxation's first steps, and DFT finished it. No distortion of lower symmetry was looked for, except any that an order of spins or orbitals brings, so the crystal may be unstable against one.", "The values with spin–orbit coupling rest on a further run, with no atom moved. All the others leave it out. In our tests on six compounds, our DFT code and VASP differed by 0.01 eV per atom on average in the coupling's effect on the formation energy.", "The hull is built from a list of measured and predicted phases of these elements, in the same method. Most of those were relaxed by a learned potential and then loosely by DFT, which in a few left the potential's cell as it was.", "The formation energy leaves out zero-point energy, which matters with so much hydrogen.", "A label such as Rb1 counts that element's sites, in the structure's order.", "The formation energy is relative to bcc Rb, bcc Na, solid Hg and H₂ molecules.", "Our list of phases has no other structure of this formula, so none was compared.", "The gap in r²SCAN is typically 20 to 30% too narrow, by our tests."], "values": {"formation_energy_eV_per_atom": -0.164, "energy_above_hull_meV_per_atom": 25, "cohesive_energy_eV_per_atom": 1.8, "band_gap_eV": 3.55, "gap_is_direct": false, "least_direct_gap_eV": 3.6, "density_g_per_cm3": 4.33, "volume_Å3_per_atom": 18.88, "magnetic_order": "none", "formation_energy_with_spin_orbit_eV_per_atom": -0.183, "band_gap_with_spin_orbit_eV": 3.52, "least_direct_gap_with_spin_orbit_eV": 3.57, "dimensions_of_bonding": 3, "is_polar": false, "nearest_neighbours_Å": {"Hg–H": 1.73, "Na–H": 2.35, "Rb–H": 2.81}, "neighbours": {"Rb1": "12 H (6 at 3.24 and 6 at 3.54 Å)", "Rb2": "10 H (1 at 2.81, 6 at 3.07 and 3 at 3.29 Å)", "Na": "6 H at 2.35 Å [NaH₆ octahedron]", "Hg": "4 H (1 at 1.73 and 3 at 1.83 Å) [HgH₄ tetrahedron, angles 104 to 115°]", "H1": "1 Hg at 1.73 Å and 4 Rb (1 at 2.81 and 3 at 3.54 Å)", "H2": "1 Hg at 1.83 Å, 1 Na at 2.35 Å and 4 Rb (2 at 3.07, 1 at 3.24 and 1 at 3.29 Å)"}, "shortest_distances_of_other_pairs_Å": {"Rb–Hg": 3.59, "Rb–Na": 3.81}, "lowest_mixture_of_other_formulas": [{"formula": "Rb2HgH4", "space_group": "Pnma", "share_of_atoms": 0.708, "formation_energy_eV_per_atom": -0.19, "structure_is_by_analogy": true}, {"formula": "NaH", "space_group": "Fm-3m", "share_of_atoms": 0.143, "formation_energy_eV_per_atom": -0.288, "structure_is_from": "the Materials Project"}, {"formula": "H2", "share_of_atoms": 0.095}, {"formula": "Rb2Hg7", "space_group": "P-3m1", "share_of_atoms": 0.054, "formation_energy_eV_per_atom": -0.248, "structure_is_from": "the Materials Project"}], "energy_above_that_mixture_meV_per_atom": 25}, "structure": {"cell": {"a": 6.128, "c": 8.129}, "sites": [["Rb", "1a", 0, 0, 0], ["Rb", "2d", "1/3", "2/3", 0.3257], ["Na", "1b", 0, 0, 0.5], ["Hg", "2d", "1/3", "2/3", 0.7676], ["H", "2d", "1/3", "2/3", 0.9803], ["H", "6i", 0.1763, 0.8237, 0.6741]], "relaxed_in": "r²SCAN", "before_relaxation": {"source": "a calculated one from the Alexandria database", "space_group": "P-3m1", "cell": {"a": 6.14, "c": 8.1}, "sites": [["Rb", "1a", 0, 0, 0], ["Rb", "2d", "1/3", "2/3", 0.3267], ["Na", "1b", 0, 0, 0.5], ["Hg", "2d", "1/3", "2/3", 0.7698], ["H", "2d", "1/3", "2/3", 0.9859], ["H", "6i", 0.1743, 0.8257, 0.6768]]}}, "notes_on_the_results": {"notes": ["Through its 6 H, Na shares corners with 6 Hg. Through its 4 H, Hg shares corners with 3 Na. That count leaves out Rb.", "No moments survive from a start with parallel spins.", "The band gap is indirect, from a point near k = (0.08, 0.08, 0) to a point near k = (0, 0, 0.13). At their nearest, the two edges' k-points lie 0.20 Å⁻¹ apart. The least direct gap lies at Γ. Here k is in the reciprocal axes of the conventional cell."]}, "run_times": {"relaxation_and_ground_state": ["The learned potential PET-MAD, first guess at the structure, which DFT may not use (14 atoms): 6 s on 4 vCPUs (AMD EPYC).", "Our DFT code, r²SCAN single point, 3 runs (14 atoms): from 7 s (36 k-points) to 14 s (144 k-points) on 4 vCPUs (Intel Xeon), summing to 33 s.", "Our DFT code, r²SCAN relaxation (14 atoms, 36 k-points, 6 steps): 15 s on 4 vCPUs (Intel Xeon).", "Our DFT code, r²SCAN single point with band energies, 2 runs (14 atoms, 36 k-points): 10 s (bands at 28 k-points) and 14 s (bands at 47 k-points) on 4 vCPUs (Intel Xeon).", "Our DFT code, r²SCAN+SOC single point with band energies (14 atoms, 36 k-points, bands at 11 k-points): 8 s on 16 vCPUs (Intel Xeon).", "Together these used 7.3 vCPU-minutes."]}}